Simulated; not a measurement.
{"formula": "Mg14CdZnO16", "space_group": "P4/mmm", "property": "refractive index and optical absorption", "method": {"name": "r²SCAN by independent particles, moved to HSE06's gap, without excitons, local fields, phonons or spin–orbit coupling", "program": "dft", "known_error": "In our tests on 54 crystals with direct gaps over 1.2 eV, it missed the refractive index measured below the gap by 3% on average, while Abbe numbers were about a quarter too high, and absorption near the edge was often only half the measured."}, "notes": ["But for a few atoms, the crystal's cell is nearly 16 copies of a smaller one. The smaller cell's bands and phonon branches are folded into this one's zone, so a gap may be direct, or a state or mode lie at Γ, only by that folding.", "The remaining notes are on the crystal's structure and ground state.", "The gap in r²SCAN is typically 20 to 30% too narrow, by our tests."], "values": {"refractive_index_at_long_wavelengths": 1.74, "electronic_permittivity": 3.03, "refractive_index_at_589_nm": 1.76, "refractive_index_at_589_nm_by_polarisation": {"across c": 1.76, "along c": 1.77}, "birefringence_at_long_wavelengths": 0.009, "birefringence_at_589_nm": 0.01, "abbe_number": 56, "onset_of_direct_absorption_at_1_per_μm_eV": 5.77, "onset_above_band_gap_eV": 1.21, "onset_of_direct_absorption_at_10_per_μm_eV": 6.27, "direct_absorption_at_589_nm_per_μm": 0, "efficiency_of_an_ideal_solar_cell_0.5_μm_thick_by_direct_absorption_percent": 0.0}, "structure": {"cell": {"a": 8.503, "c": 4.259}, "sites": [["Mg", "2e", 0, 0.5, 0.5], ["Mg", "4k", 0.2526, 0.2526, 0.5], ["Mg", "4l", 0.2554, 0, 0], ["Mg", "4n", 0.2507, 0.5, 0], ["Cd", "1b", 0, 0, 0.5], ["Zn", "1d", 0.5, 0.5, 0.5], ["O", "1a", 0, 0, 0], ["O", "1c", 0.5, 0.5, 0], ["O", "2f", 0, 0.5, 0], ["O", "4j", 0.2499, 0.2499, 0], ["O", "4m", 0.265, 0, 0.5], ["O", "4o", 0.2495, 0.5, 0.5]], "relaxed_in": "r²SCAN", "starting_structure": "a calculated one from the Materials Project"}, "ground_state": {"method": "r²SCAN", "program": "dft", "energy_above_hull_meV_per_atom": 37, "magnetic_order": "none"}, "notes_on_the_results": {"notes": ["Every transition is moved up by 0.99 eV, which makes the least direct gap 5.31 eV, as in HSE06. The band gap in HSE06 is 4.56 eV, and without phonons nothing is absorbed between the two.", "The transition across r²SCAN's least direct gap, at Γ, is forbidden or nearly so: its Kane energy 2|p|²/m is under 0.01 eV. The first transition at that point whose mean Kane energy is 1 eV or more lies 0.46 eV higher.", "Direct absorption that is under 1 per μm, but can still matter in a thick piece, begins at the least direct gap of 5.31 eV.", "The polarisations' onsets lie close together: their spread, from where one reaches 1 per μm to where all do, is 0.02 eV.", "Up to 12 eV, the mean ε₂, smoothed, has a peak of 3.1 at 10.8 eV.", "The onsets share the error of HSE06's gap. In our tests on crystals other than halides to which it gave 4 to 6 eV, HSE06 missed 14 measured band gaps by 0.4 eV on average, nearly always too narrow, and 28 edges of absorption by as much, either way."]}, "run_times": {"this_property": ["HSE06 single point with band energies (32 atoms, 45 k-points, bands at 3 k-points): 39 s on 16 vCPUs (AMD EPYC).", "r²SCAN single point with independent-particle optics, 2 runs (32 atoms, 72 k-points): 23 s (1 k-point for the optics, 49 empty bands) and 8.5 min (76 empty bands) on 4 vCPUs (AMD EPYC).", "Together these used 46 vCPU-minutes."]}}